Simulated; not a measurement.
{"formula": "TaI2Cl3", "space_group": "P-1", "property": "point defect", "of": {"defect": "I on Cl's site", "site": ["Cl", "2i", 0.0983, 0.783, 0.6057]}, "method": {"name": "r²SCAN+rVV10 supercell at one k-point, searched from several starting structures in PBEsol, corrected for its size, and set against HSE06's band edges", "program": "VASP 6.6.1, with our DFT code for the band edges and the permittivity, and pydefect 0.10.1 for the correction"}, "notes": ["Charges from +2 to −4 were calculated, in a supercell of 48 atoms whose images lie 12.0 Å apart. There, at one mean-value k-point, away from Γ, VASP relaxed 25 defect structures with PBEsol, and then, with r²SCAN+rVV10, the best at each charge that the defect held. A relaxation stops, often at its first step in the second functional, once it is predicted to gain under 4 meV more in the first or 8 meV in the second, and that gain is counted. One that runs out of steps may have up to 50 meV left. The size correction (after Kumagai and Oba) uses a static permittivity of 4.9 to 8.1 by axis. Of three sites it is on the one that is lowest at a charge of 0, by 0.03 and 0.08 eV in PBEsol. Its other charges were started only there, and on another site its levels may differ.", "An electron that might trap itself beside it wasn't sought. Only the nearest neighbours are listed, so longer bonds may be left out. HSE06 often makes so wide a gap too narrow, by a few tenths of an eV or, in the widest, by over 2 eV, so levels may lie further from one edge or both than is given, and one just inside the true gap may be missed. The edges' error also passes into the formation energies of charged states, and of those with a shallow or localised carrier.", "The remaining notes are on the crystal's structure and ground state.", "With spin–orbit coupling a gap in r²SCAN+rVV10 is usually too narrow, so it needn't be nearer the real one than the gap without."], "caution": "Some of these results are doubtful; see the notes after them.", "structure": {"cell": {"a": 6.223, "b": 6.971, "c": 10.429, "alpha": 109.41, "beta": 91.84, "gamma": 112.48}, "sites": [["Ta", "2i", 0.1092, 0.2384, 0.2195], ["I", "2i", 0.2911, 0.1741, 0.9622], ["I", "2i", 0.4962, 0.6072, 0.3456], ["Cl", "2i", 0.0983, 0.783, 0.6057], ["Cl", "2i", 0.0779, 0.5803, 0.8567], ["Cl", "2i", 0.2706, 0.0045, 0.2522]], "relaxed_in": "r²SCAN+rVV10", "starting_structure": "a calculated one from the Open Quantum Materials Database"}, "values": {"host_band_gap_eV": 2.44, "stable_charges": [0], "transition_levels": [], "formation_energy_with_fermi_level_at_valence_band_top_eV": {"0": 0.02, "-1": 2.48, "-2": 5.43}, "formation_energy_with_fermi_level_in_mid_gap_eV": 0.02, "growth_for_these_energies": {"chemical_potentials_from_elements_at_0_K_eV": {"I": -0.32, "Cl": -1.67}, "in_equilibrium_with": ["the phases into which the crystal would decompose, in its place", "solid TaCl₅ from the Materials Project", "solid TaI₅ from the Materials Project", "solid TaI₂Cl₂ from the Materials Project"]}}, "ground_state": {"method": "r²SCAN+rVV10", "program": "our DFT code", "energy_above_hull_meV_per_atom": 15, "magnetic_order": "none"}, "notes_on_the_results": {"notes": ["Aligned by the mean electrostatic potential, HSE06's valence-band top lies 0.35 eV below r²SCAN+rVV10's, and its conduction-band bottom 0.25 eV above r²SCAN+rVV10's, whose gap is 1.85 eV with the supercell's settings. These values leave out spin–orbit coupling, which narrows the ground state's gap by 0.23 eV. Unless it is said below, a deep level stays put while those edges move, so its depth changes by that edge's shift.", "No negative state was found to be stable in the gap (though the crossing (0/−1) lies only 0.01 eV inside the conduction band).", "At a charge of 0, it has 1 Ta at 2.63 Å, where Cl had 1 Ta at 2.28 Å, and lies 0.3 Å off the site. At a charge of +1 the defect has the localised hole. 56% of its orbital is on one I, with 11% on one Cl and 11% on another I nearby. The first I's 2 bonds to Ta, of 2.89 to 2.94 Å, lengthen by between 0.16 and 0.19 Å. The I moves 0.22 Å relative to those neighbours. Farther out, one Cl at 3.57 Å moves most, by 0.36 Å inwards.", "At a charge of −2 it or the atoms near it can rearrange, but the best such structure that was found misses being stable by 0.52 eV where it comes nearest: it has 1 Ta at 2.82 Å, where Cl had 1 Ta at 2.28 Å.", "By these energies the crystal can't form from Cl₂ and I₂ at 1000 K and 1 bar (−1.20 eV for Cl and −1.06 eV for I), so, of the growths that its competing phases allow, the one that needs the least of those gases is taken, whether or not it is the best. These energies put the crystal 15 meV per atom above its competing phases of other formulas, which is within the functional's error, so it is taken as level with them, which narrows the chemical potentials' range or fixes them.", "The following capture's numbers are only for information, and aren't settled, since the energy of one of its two charges isn't. At a charge of +1 the defect can capture an electron from the conduction-band bottom, which frees 2.17 eV. The atoms then move, by 5.2 amu^½ Å in mass-weighted distance, and give 0.44 eV to phonons, so the emission peaks at 1.73 eV. Of that relaxation, 0.11 eV is the correction for the cell's size, mostly for the ions' polarisation beyond it. The motion and its forces are only those within the cell. By the forces that set off that motion, the phonons' mean energy is 18 meV, and so the Huang–Rhys factor is 24. That makes the band 0.21 eV wide at half its height in the cold, and 0.36 eV at 300 K. The two states' parabolas cross 1.7 eV up, which is the classical barrier to capture without light. Any error in HSE06's gap passes into these energies.", "A hole traps itself beside it by 0.27 eV, and in the perfect crystal by 0.36 eV, so the defect hardly binds it, and the energy and levels at a charge of +1 aren't counted.", "These numbers aren't settled, and are only for information. With the Fermi level at the valence-band top, the formation energy came out at −0.25 eV at a charge of +1. A localised carrier's energy is from an orbital of the distorted cell without it, and moves with its band edge from r²SCAN to HSE06. Counted from the valence-band top, the runs put the level (+1/0) at 0.27 eV.", "The supercell's shape and volume were held, and the strain around this I reaches its images, so the formation energies may be too high or too low.", "The remaining notes are on the crystal's structure and ground state.", "The crystal's relaxation moved far from the starting structure.", "In our tests on crystals of molecules, so narrow a gap in r²SCAN+rVV10 was typically 25 to 40% narrower than HSE06's."], "on_the_method": {"known_error": "This sort of defect wasn't checked systematically, but donors' levels deeper than 0.1 eV were 0.4 eV from measured ones on average, and anion vacancies' 0.6 eV; formation energies were 0.5 eV off for Schottky and Frenkel pairs, nearly all in halides, and a like calculation of neutral oxygen vacancies was 0.8 eV off."}}, "run_times": {"this_property": ["Our DFT code, r²SCAN single point (12 atoms, 24 k-points): 11 s on 4 vCPUs (Intel Xeon).", "Our DFT code, r²SCAN single point (12 atoms, 120 k-points): 15 s on 16 vCPUs (Intel Xeon).", "Our DFT code, r²SCAN single point with band energies, 2 runs (12 atoms, 24 k-points): 10 s (bands at 38 k-points) and 11 s (bands at 77 k-points) on 16 vCPUs (Intel Xeon).", "Our DFT code, r²SCAN single point with band energies, 2 runs (12 atoms): 17 s (24 k-points, bands at 15 k-points) and 36 s (60 k-points, bands at 4 k-points) on 4 vCPUs (Intel Xeon).", "Our DFT code, HSE06 single point with band energies (12 atoms, 24 k-points, bands at 3 k-points): 4.4 min on 16 vCPUs (Intel Xeon).", "Our DFT code, r²SCAN DFPT Γ-point phonons, permittivity and Born charges with their ground state (12 atoms, 48 k-points, further k-points of its own for the field's response): 78 s on 16 vCPUs (Intel Xeon).", "pydefect, finite-size charge corrections, 32 runs: 2 to 5 s each on 4 vCPUs (AMD EPYC), summing to 90 s.", "Its runs, timed or not, include those on the perfect crystal, and any on an element, but not those behind its hull of competing phases."]}}